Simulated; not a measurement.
{"film": "amorphous In–Ga–Zn oxide (In:Ga:Zn = 2:2:1)", "defect": "one added H", "series": "Added H atoms in amorphous In–Ga–Zn oxide (In:Ga:Zn = 2:2:1), from site to site", "method": "Plane-wave PAW DFT in our DFT code, at the one k-point (¼, ¼, ¼) and at the film's own fixed lattice. r²SCAN found the structures, with the middle of a smooth cutoff at 330 eV in the searches and then at 540 eV. HSE06, DD-PBE0 and HISS are single points at those structures, at 510 eV. DD-PBE0 has 1/ε∞ = 0.278 of exact exchange, by the film's calculated ε∞, and HISS is a double range-separated hybrid. An even number of electrons was relaxed without spin, and then tested for a lower magnetic state in r²SCAN, but in the hybrids only at saddles with a narrow gap. \"HSE06, relaxed\" is no single point, but has each structure converged again in HSE06. At each charge DFT relaxed starting structures about the site, and for a full shell that stayed there a learned potential proposed more. The lowest form at the site was taken, which needn't be the lowest in the cell. Where hops were searched, it then settled, step by step, into any lower minimum that it reaches with its electrons kept, either over less than 0.2 eV or, if that minimum is no hop away, by a way no higher than its lowest hop. Values are for the settled form unless they say otherwise. H was searched throughout one sphere, of radius 3.5 Å about an O, so its forms lie at different places. At +1 it's a hydroxyl. At −1 it was searched as H⁻ on metal, and separately as a hydroxyl beside two electrons that metals trap within 4.2 Å of the H, and a level takes the lower of those in each method unless it says otherwise. That second search mostly began by drawing two metals together as the O between them made way. It had no learned potential, hops or settling, so how fast its form arises is unknown, and charge 0 wasn't started from it. A formation energy has the Fermi level at the conduction edge, counts O from ½O₂ and H from ½H₂ at rest, and has Kumagai and Oba's correction for a charge's images. A level (q/q′) is the Fermi level at which those charges tie. Levels are counted from the same method's conduction edge in the perfect cell, with its atoms at rest, so a negative one is in the gap and a positive one in the band. That edge is at Γ, from a 2×2×2 mesh. Electrons that spread over more than a quarter of the atoms are the band's, and give no value. Atoms' shares and charges, lengths and harmonic wavenumbers are r²SCAN's. A free energy adds the ideal gas and three modes for each atom that comes or goes, and no other change in the film's vibrations or edges. To see whether the glass itself had relaxed, each full shell's form was undone, with any missing O put back in the best of up to 25 holes. A form one hop away wasn't, and may include such a gain. It's the end of one of the lowest few hops, and others may end lower. In, Ga and Zn count as bonded to O within 2.65, 2.35 and 2.5 Å, and to H within 2.45, 2.2 and 2.25. A bond to O is broken or made if it passes that by 0.15 Å on both sides. Coordinates are in Å from the O, the vacant site, the H or the middle of two H.", "film's_making": "The film is modelled by 8 cubic, periodic and stoichiometric cells of 168 atoms, with no surface and no hydrogen of their own. A learned potential cooled each from a melt, at 10 K/ps from 1,900 to 700 K, at no pressure. r²SCAN relaxed the cells to zero pressure, though a cube keeps a shear stress of about 1 GPa, and aged them: it put a vacancy (neutral, and +2) or a proton at each O, or a hydride beside each metal atom, relaxed, undid that and relaxed again, and kept any form that was over 0.04 eV lower with no O–O or metal–metal bond. A wider search can still find lower ones. A sputtered or ALD film isn't made so, and its structure may differ.", "known_errors": "At 34 sites r²SCAN's search was repeated with twice the effort and another seed. Of their 60 forms, 49 kept their energy within 0.05 eV. Seven came out lower, by up to 0.4 eV (about 30% of r²SCAN's gap), and four higher, by up to 0.75. Forms in five compositions were relaxed again in cells eight times as large, in r²SCAN at the lower cutoff and with no new search. Some bare vacancies then gave their electrons to the band, and fell by 0.4 to 1.5 eV (30% of r²SCAN's gap or more), so the small cell can hold forms that a film wouldn't. They were all three neutral ones whose filled level lay within 0.3 eV of the conduction edge, three of 13 from there to 0.7, and seven of nine at +1 within 0.6, but none of 13 deeper forms. With electrons kept at the defect, 39 levels moved by 0.05 eV (root mean square; 4% of that gap), and 81 formation energies by 0.06, but 20 others, in which more than five atoms move over 0.5 Å, by 0.18 (15%). At the same structures, 16 r²SCAN levels differed in VASP by 0.04 eV, and 40 formation energies by 0.07 (root mean squares; 3 and 5% of the gap). From each method's conduction edge, 29 levels lay on average 0.57 eV higher in r²SCAN than in the RPA with G₀W₀'s edge, and 0.40 higher in HSE06 (19 and 14% of G₀W₀'s gap). DD-PBE0's and HISS's differed from the RPA's by 2 and 5% of it (root mean squares), though their gaps are 17% wider. Those tests were made before the hydroxyl was searched at −1. With about twice the starts its energy stayed within 0.05 eV at 17 of 24 sites, fell at six, by up to 0.3 eV (about 25% of r²SCAN's gap), and rose at one, by 0.4. A site then also starts from the whole cell's other minima, which lowered about one in eight, by a median of 0.3 eV and up to 1.2. Others may be missed by as much. In cells eight times as large, 20 forms with two electrons trapped beside one H were relaxed again too. Five of the nine whose filled level lay over r²SCAN's conduction edge or within 0.3 eV of it gave them to the band, but none of 11 deeper ones. With their electrons kept, their levels moved by 0.05 eV (root mean square; 3% of r²SCAN's gap). With the hydroxyl, 13 r²SCAN levels differed in VASP by 0.02 eV (2% of the gap), and 11 lay on average 0.57 eV over the RPA's, HSE06's 0.36 over, DD-PBE0's 0.04 under and HISS's 0.06 over (19, 12, 1 and 2% of G₀W₀'s gap). The correction for images puts its whole charge at the H, which by a model of two point charges lowers its level by about 0.02 eV.", "lab_check": "We found no measured thermodynamic level or formation energy of this defect in an amorphous film, so those and their trends with composition are unchecked. r²SCAN and HSE06 make H a shallow donor in crystalline ZnO, In₂O₃ and β-Ga₂O₃, as H or muonium is observed to be, while DD-PBE0 and HISS put its (+1/−1) level 0.3 eV under β-Ga₂O₃'s conduction edge. In dense amorphous InGaZnO₄ each method makes the lowest H⁺ stabler than the lowest H⁻ up to the conduction edge, in all eight cells, and in HSE06 no neutral atom was stable at any of 58 sites, as measured carriers and muons imply. A hydroxyl beside two trapped electrons, which was searched after that check, is stabler than the cell's lowest H⁺ at the edge in one of them in DD-PBE0 and HISS, and in none in r²SCAN or HSE06. With no bar set, H⁻'s filled level there (at the 50 or so sites where it stood out from the valence band) was on average 27% shallower in HSE06 than a measured state that grows with H but may be OH's, and 3 to 6% deeper in HISS and DD-PBE0. Five of hydrogen's harmonic wavenumbers in crystalline ZnO and In₂O₃ were 5.3% from measured ones in r²SCAN (root mean square, with the stretches' anharmonicity taken out), which just misses our bar of 5%. HSE06's gap of amorphous InGaZnO₄ is 21% under measured ones, and DD-PBE0's and HISS's are 8 to 9% over.", "cell": {"atoms": "In28 Ga28 Zn14 O98", "side_Å": 12.92, "film's_density_g/cm³": 5.88}, "site": "cell 1, site 134, an O that was chosen at random, apart from its cell's others", "cell's_gap_eV": {"r²SCAN": 1.49, "HSE06": 2.59, "DD-PBE0": 3.56, "HISS": 3.53, "HSE06, relaxed": 2.65}, "calculated_static_permittivity_in_the_correction": 12.5, "charges": [{"charge": "+1", "starting_structures": "58, of which 15 went to another place or bonding", "hydrogen_is": "a hydroxyl", "hydrogen": [{"nearest_O_Å": 0.971, "next_O_Å": 2.17, "between_those_O_Å": 2.78, "nearest_O's_metals": "Zn at 1.99 Å (4 O), In at 2.16 Å (6 O), In at 2.51 Å (6 O)", "Bader_charge_e": 0.58}], "from_the_chosen_site_Å": 2.6, "film's_change": {"furthest_move": "O by 0.70 Å", "move_over_0.5_Å": "1 O"}, "atoms_within_3.5_Å_xyz": "H 0.00 0.00 0.00; O -0.16 0.50 -0.82; O -1.67 -0.96 1.00; Zn 0.57 2.24 -0.21; O 0.71 1.47 1.70; O 1.32 -1.34 1.66; In -2.05 -1.15 -0.96; Zn 1.30 -2.24 0.02; O -0.15 -2.26 -1.27; In 0.73 -0.59 -2.47; In -1.28 0.60 2.36; O 2.45 -1.41 -1.33; In 2.48 0.24 2.19; O -2.22 2.17 1.35; O 2.32 2.34 -1.05; O -1.38 -0.48 -3.17", "H's_wavenumbers_cm⁻¹": [3631, 999, 704], "formation_energy_eV": {"r²SCAN": -0.99, "HSE06": -0.82, "DD-PBE0": -0.44, "HISS": -0.58, "HSE06, relaxed": -0.77}, "of_which_the_images'_correction_in_r²SCAN_eV": 0.11, "to_add_for_a_free_energy_eV": {"for its H, against 0.05 bar of H₂": {"100 °C": 0.45}}}, {"charge": "0", "searched_without": "any start from the hydroxyl beside trapped electrons, which with one electron may be a form too, and the lowest", "starting_structures": "2, of which 2 gave electrons to the conduction band", "no_form": "r²SCAN found none here, and the hybrids weren't tried."}, {"charge": "−1", "searched_as": "H⁻ on metal", "starting_structures": "45, of which 8 went to another place or bonding and 12 gave electrons to the conduction band", "hydrogen_is": "H on metal", "hydrogen": [{"nearest_O_Å": 2.275, "its_metals": "In at 1.76 Å (4 O), In at 2.02 Å (6 O)", "Bader_charge_e": -0.41}], "from_the_chosen_site_Å": 2.85, "film's_change": {"furthest_move": "O by 1.21 Å", "move_over_0.5_Å": "1 O", "bonds_made": "1 In–O"}, "atoms_within_3.5_Å_xyz": "H 0.00 0.00 0.00; In -1.65 0.58 0.16; In 1.98 -0.35 0.18; O 0.77 -1.35 1.66; O 1.42 -0.20 -2.02; O -0.80 2.26 -0.97; O 1.89 1.84 0.20; O -1.57 -1.17 -1.87; O -2.19 -1.33 1.06; Ga 0.22 -1.63 -2.24; In 0.56 1.87 -2.47; Zn -0.62 -2.71 1.50; O -1.83 2.10 1.77; In 0.24 3.22 0.75; O 0.80 -3.15 -1.27", "H's_wavenumbers_cm⁻¹": [1754, 790, 519], "highest_filled_Kohn–Sham_level_with_over_8%_on_H,_where_near_or_over_the_valence_edge_eV": {"r²SCAN": -1.17, "HSE06": -2.05, "DD-PBE0": -2.98, "HISS": -2.86, "HSE06, relaxed": -2.07}, "formation_energy_eV": {"r²SCAN": 1.43, "HSE06": 1.38, "DD-PBE0": 0.99, "HISS": 1.14, "HSE06, relaxed": 1.34}, "of_which_the_images'_correction_in_r²SCAN_eV": 0.11, "a_lower_form_one_hop_away": {"hop": "from H on metal to a hydroxyl", "barrier_in_r²SCAN_eV": 1.19, "formation_energy_eV": {"r²SCAN": 0.76, "HSE06": 0.57, "DD-PBE0": 0.19, "HISS": 0.39, "HSE06, relaxed": 0.53}}, "to_add_for_a_free_energy_eV": {"for its H, against 0.05 bar of H₂": {"100 °C": 0.3, "250 °C": 0.42}}}, {"charge": "−1", "searched_as": "a hydroxyl beside two trapped electrons", "starting_structures": "97, of which 45 gave electrons to the conduction band, 32 went to another place or bonding and 3 trapped their charge elsewhere in the film", "hydrogen_is": "a hydroxyl", "hydrogen": [{"nearest_O_Å": 0.986, "next_O_Å": 1.78, "between_those_O_Å": 2.75, "nearest_O's_metals": "In at 2.08 Å (5 O), In at 2.26 Å (6 O), In at 2.59 Å (5 O)", "Bader_charge_e": 0.61}], "trapped_electrons": {"of_the_highest_filled_level": "In with 5 O has 20% (and gains 0.62 e), In with 5 O has 12% (and gains 0.31 e)", "closest_of_those_metals": "In–In at 2.90 Å, against 4.05 in the perfect film"}, "from_the_chosen_site_Å": 2.44, "film's_change": {"furthest_move": "In by 1.46 Å", "move_over_0.5_Å": "1 In and 1 O", "bonds_broken": "2 In–O", "bonds_made": "2 In–O"}, "atoms_within_3.5_Å_xyz": "H 0.00 0.00 0.00; O -0.75 0.54 0.35; O 1.06 -1.27 -0.65; O 1.64 0.89 1.44; In 1.80 -1.30 1.34; In -2.19 -0.56 1.36; In -0.86 1.70 -1.96; Ga -0.14 -2.60 -1.03; In -0.13 2.05 1.91; O -1.93 -2.13 -0.53; O -1.11 -0.29 -2.74; O 0.55 2.99 -1.00; O 0.19 -1.90 2.62", "H's_wavenumbers_cm⁻¹": [3305, 1069, 871], "trapped_electrons'_Kohn–Sham_level_eV": {"r²SCAN": 0.2, "HSE06": -0.17, "DD-PBE0": -0.94, "HISS": -0.47, "HSE06, relaxed": -0.51}, "formation_energy_eV": {"r²SCAN": 1.02, "HSE06": 0.93, "DD-PBE0": 0.61, "HISS": 0.96, "HSE06, relaxed": 0.85}, "of_which_the_images'_correction_in_r²SCAN_eV": 0.07, "to_add_for_a_free_energy_eV": {"for its H, against 0.05 bar of H₂": {"100 °C": 0.44}}, "relaxed_at_+1,_in_r²SCAN_at_the_lower_cutoff": {"over_the_form_given_at_+1_eV": 0.64, "film's_furthest_atom_from_its_first_place_Å": 1.38}}], "level_(+1/−1)_from_the_conduction_edge_eV": {"r²SCAN": 1.01, "HSE06": 0.87, "DD-PBE0": 0.53, "HISS": 0.77, "HSE06, relaxed": 0.81}, "that_level_with_each_form_at_−1_eV": {"searched as H⁻ on metal": {"r²SCAN": 1.21, "HSE06": 1.1, "DD-PBE0": 0.72, "HISS": 0.86, "HSE06, relaxed": 1.06}, "searched as a hydroxyl beside two trapped electrons": {"r²SCAN": 1.01, "HSE06": 0.87, "DD-PBE0": 0.53, "HISS": 0.77, "HSE06, relaxed": 0.81}}, "that_level_with_the_lower_forms_one_hop_away_eV": {"r²SCAN": 0.87, "HSE06": 0.69, "DD-PBE0": 0.32, "HISS": 0.48, "HSE06, relaxed": 0.65}, "stable_charge_at_the_conduction_edge,_before_any_hop": {"r²SCAN": "+1", "HSE06": "+1", "DD-PBE0": "+1", "HISS": "+1", "HSE06, relaxed": "+1"}, "those_methods_agree_on_it": true, "notes": ["In the second form at −1, in r²SCAN and HSE06, the highest filled level lies over the conduction edge or within 0.3 eV of it, so in a larger cell the band may take its electrons."], "note_on_the_runs": "A run of rough relaxations has up to four, with the time of all and the steps of the longest.", "run_times": ["rough r²SCAN relaxations of a search, in our DFT code, 31 runs (168 to 169 atoms): 75 to 697 s each on 8 vCPUs (AMD EPYC, Intel Xeon).", "relaxations with a learned potential, and not DFT, 2 runs (169 atoms): 7 to 10 s each on one shared H100.", "r²SCAN relaxation and single point, in our DFT code, 3 runs (169 atoms): 220 to 244 s each on 8 vCPUs (AMD EPYC, Intel Xeon).", "single points in HSE06, DD-PBE0, HISS, with the search for lower states, in our DFT code, 2 runs (169 atoms): 57 to 62 s each on one H100.", "HSE06 relaxation and single point, in our DFT code, 3 runs (168 to 169 atoms): 25 to 28 s each on one H200.", "r²SCAN force constants by finite differences, in our DFT code, 3 runs (169 atoms): 268 to 1,006 s each on 8 vCPUs (AMD EPYC, Intel Xeon).", "single points in HSE06, DD-PBE0, HISS, with the search for lower states, in our DFT code, 2 runs (168 to 169 atoms): 48 to 59 s each on one H200.", "the molecule H₂ in each method, in our DFT code (2 atoms): 50 s on one H200.", "rough r²SCAN relaxations of a search, in our DFT code, 27 runs (168 to 169 atoms): 97 to 2,801 s each on 4 vCPUs (AMD EPYC, Intel Xeon).", "HSE06 relaxation and single point, in our DFT code (169 atoms): 23 s on one H100.", "rough r²SCAN relaxations of a search, in our DFT code (168 atoms): 8 s on one H200.", "r²SCAN relaxation and single point, in our DFT code (168 atoms): 14 s on one H100.", "single points in r²SCAN, HSE06, DD-PBE0, HISS, with the search for lower states, in our DFT code (168 atoms): 119 s on one H200.", "single points in HSE06, with the search for lower states, in our DFT code (168 atoms): 37 s on one H200."]}